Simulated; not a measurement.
{"material": "amorphous SiO₂/largely crystalline HfO₂ with an oxide layer of V, at 10.9×10¹⁴ cations/cm²", "family": "thinner and thicker dipole layers between amorphous silica and largely crystalline hafnia", "design": {"dopant": "V", "codopant": null, "share": 50, "cations": 12}, "added_cations_1e14_per_cm2": {"V": 10.88}, "method": "Learned potentials made this structure. NEP89 quenched the two films, and PET-MAD relaxed them, and then, with every mass set to 25 u, melted the middle of the stack at 5000 K, held it at 3200 K for 4.5 ps, cooled it to 1400 K in 9 ps and then to 100 K, and relaxed it. r²SCAN at 500 eV (PAW, Γ point, dipole correction) then relaxed it for up to 12 steps, towards 0.12 eV/Å. Atoms tagged 0 stayed where the potentials put them, and those tagged 2 moved as one body. The undoped stacks' and crystalline oxides' values were calculated beforehand in the DFT code, with the same PAW files. A threshold shift is the vacuum step of a blank, which is the same stack with a layer of HfO₂, less this stack's. Each film's order is measured by the strongest Bragg peak of its outermost 12 cations, which is 1 in a perfect crystal. With only that many atoms, even a glass has a sizeable peak by chance. They are mostly atoms that are held during the melt, so either film can be less ordered nearer the layer. A cell counts only if a chain of bonds to oxygen joins the silica to the hafnia. By our own rule, a bond is within 1.25 times the sum of two covalent radii, or 3.1 Å for Ag, Cd, Hg, Tl, Pb, Bi and Po. This test wasn't applied to the blank's cells, or to those of the check against measurements. The blank's layer has as many cations as this one. What HSE06 adds to the blank is taken from a blank with eight.", "check_against_measurements": "At this dose the method failed its check. With La, Al and Y, mean shifts from the blank were 0.37 V off, where predicting no shift gives 0.29, though the three came out in the measured order. From the stack with no layer, which wasn't the check's zero, they were 0.20 V off. The measured values were interpolated or scaled from other doses, and the other elements and quantities are unchecked at this one. No measured shift was compared for V.", "limits": "There is no silicon channel, gate metal or fixed charge, and the layer was put at the interface by hand. The potentials have no explicit long-range electrostatics. PET-MAD's energies favour large dipoles more than r²SCAN's do, so it probably exaggerates differences between layers. The slab's free faces can set its gap. The melt's height is fixed by an assumed volume for each oxide, which the added thickness mostly repeats.", "zero_of_the_shifts": "The blank only adds HfO₂ to HfO₂, which should shift nothing, yet its vacuum step lies 0.41 ± 0.05 V from that of the stack with no layer, for an unknown cause. So the zero of these shifts is unsure by about that much, and those from the blank were mostly more negative than the measured ones.", "threshold_shift_of_all_cells_V": {"mean": -0.652, "standard_error": 0.079, "cells": 111, "mean_from_the_stack_with_no_layer": -0.259}, "r2SCAN": {"vacuum_step_hafnia_less_silica_eV": -0.32, "slab_gap_eV": 0.883, "highest_filled_state_shares": {"O": 0.95, "Si": 0.0, "Hf": 0.05, "V": 0.0}, "lowest_empty_state_shares": {"O": 0.25, "Si": 0.02, "Hf": 0.0, "V": 0.73}, "threshold_shift_V": -0.823, "largest_force_left_eV_per_angstrom": 0.382, "dopants": {"V": {"effective_coordination_number": 3.75, "oxygen_bond_angstrom": 1.718, "share_of_its_oxygens_on_Si": 0.19, "share_of_its_oxygens_on_Hf": 0.52}}, "strongest_Bragg_peak_of_the_outermost": {"Hf": 1.0, "Si": 0.56}, "fewest_bonds_to_cut_to_part_the_films": 1, "Si_O_Si_bridges": 44, "oxygens_on_one_Si": 8, "O_O_bonds": 0}, "structure_from_the_learned_potentials": {"cell_angstrom": [10.5, 10.5, 32.0], "elements": "O O O O O O Si O Si Si Si O O O O O Si Si Si O O O O O O Si Si Si O O O Si O O O O Si O O O O Si O O O O Si Si O O Si Si O O Si O O O O O Si Si Si Si O O O Si O O O Si O O Hf O O Hf O Hf O O O Hf O Hf O O O O Hf O Hf Hf Hf Hf O O O O O O Hf O O O Hf O Hf O O O O Hf O O Hf Hf O O O Hf O O Hf O Hf O O O Hf Hf O O O Hf Hf O O O O Hf O O V O O O V V O V O O O O O O O O O O O V O V O O O O O V V O O V O O O O O V O V O V", "tags": "101110011011010001010010011000100001011110010000100011110011111001010101211122122221221112212111211211222111121122221212211221122111221221112221111111111111111111111111111111111111111111", "positions_angstrom": [[7.892, 2.668, 9.862], [5.072, 6.774, 6.597], [5.945, 4.435, 9.681], [10.205, 1.38, 19.237], [0.843, 8.252, 12.108], [7.881, 7.636, 6.26], [1.552, 8.604, 6.602], [5.752, 8.346, 10.739], [4.377, 4.902, 9.733], [4.148, 9.952, 6.435], [9.445, 10.123, 16.262], [4.225, 6.164, 10.738], [2.979, 3.093, 6.504], [3.573, 1.984, 12.656], [3.766, 5.393, 8.327], [9.77, 1.144, 8.692], [4.413, 2.364, 6.736], [5.406, 8.633, 12.304], [8.202, 1.289, 9.096], [3.591, 3.688, 10.53], [1.189, 4.68, 8.086], [5.832, 3.13, 6.428], [1.849, 0.135, 12.273], [2.469, 7.542, 7.467], [9.342, 5.638, 5.539], [0.916, 6.71, 11.662], [3.401, 0.508, 12.008], [9.357, 4.074, 5.986], [6.7, 7.83, 8.452], [0.802, 9.751, 7.466], [1.11, 6.546, 10.048], [0.252, 5.694, 8.947], [4.373, 0.968, 5.888], [9.897, 6.681, 7.947], [2.63, 5.498, 6.004], [7.667, 6.366, 10.455], [3.447, 0.871, 8.889], [3.882, 6.575, 17.101], [0.654, 9.858, 10.042], [5.794, 2.789, 11.665], [9.961, 6.072, 12.059], [7.42, 2.819, 6.708], [1.883, 1.278, 8.706], [4.267, 4.617, 12.89], [0.444, 3.66, 5.898], [4.423, 2.023, 8.324], [1.805, 4.212, 6.629], [0.62, 0.262, 8.705], [4.002, 4.649, 19.274], [3.784, 10.035, 8.028], [9.432, 7.019, 6.406], [6.34, 7.835, 6.874], [4.416, 9.883, 12.587], [9.702, 4.837, 9.828], [7.09, 7.781, 10.004], [2.22, 6.17, 12.459], [8.34, 2.939, 5.3], [7.462, 1.465, 7.641], [4.697, 7.321, 12.97], [3.738, 0.574, 10.434], [4.274, 3.266, 11.974], [8.841, 5.424, 11.071], [3.839, 6.084, 12.313], [3.541, 6.37, 7.052], [8.438, 3.956, 7.384], [7.52, 0.282, 10.168], [2.795, 9.296, 5.73], [6.868, 3.543, 10.722], [5.598, 9.187, 6.31], [9.682, 10.257, 12.165], [0.24, 7.899, 5.863], [0.67, 9.754, 11.639], [7.774, 3.113, 24.682], [1.651, 3.356, 20.621], [2.59, 3.06, 22.547], [1.298, 1.46, 22.508], [7.773, 10.114, 24.683], [3.935, 1.359, 25.18], [6.215, 5.429, 15.678], [1.27, 6.608, 26.275], [7.817, 1.361, 26.64], [10.302, 6.61, 24.881], [10.301, 3.11, 24.883], [7.767, 3.193, 22.466], [2.564, 4.859, 26.651], [1.27, 3.108, 26.275], [1.05, 9.627, 21.561], [6.931, 9.091, 12.795], [9.012, 1.277, 23.053], [7.817, 4.86, 26.638], [6.524, 3.108, 26.269], [2.3, 1.389, 18.646], [9.187, 4.859, 25.167], [10.179, 1.044, 21.395], [5.542, 1.411, 20.613], [7.66, 9.983, 22.497], [0.124, 1.359, 26.695], [4.419, 3.739, 16.701], [3.996, 10.396, 21.032], [5.378, 1.358, 26.7], [9.146, 2.791, 21.018], [3.808, 8.638, 22.975], [1.27, 10.108, 26.275], [0.123, 4.86, 26.697], [2.524, 6.612, 24.693], [6.589, 1.357, 22.352], [0.789, 7.969, 20.476], [8.974, 4.826, 23.096], [8.092, 4.31, 16.116], [10.3, 10.108, 24.884], [4.087, 2.86, 21.158], [6.579, 5.005, 22.624], [5.048, 10.108, 24.888], [6.524, 6.607, 26.268], [2.564, 1.362, 26.652], [5.377, 8.357, 26.7], [5.053, 4.698, 21.388], [9.187, 1.359, 25.168], [6.925, 3.587, 17.744], [2.522, 3.113, 24.692], [7.775, 6.612, 24.682], [8.031, 6.607, 22.582], [6.489, 8.254, 22.538], [2.565, 8.361, 26.649], [3.936, 8.358, 25.178], [8.904, 8.408, 23.158], [4.951, 8.516, 21.284], [5.377, 4.858, 26.7], [7.816, 8.36, 26.637], [7.39, 8.34, 18.663], [2.677, 10.312, 22.574], [8.507, 2.875, 19.012], [0.123, 8.357, 26.697], [5.048, 3.108, 24.888], [2.143, 7.037, 21.922], [6.524, 10.107, 26.27], [9.188, 8.358, 25.167], [10.237, 6.791, 21.935], [1.015, 9.478, 18.971], [9.732, 7.383, 19.339], [5.048, 6.608, 24.886], [3.935, 4.858, 25.179], [2.522, 10.115, 24.693], [3.855, 4.672, 22.999], [8.318, 6.492, 19.15], [7.551, 1.074, 12.692], [8.332, 6.245, 17.21], [4.714, 2.232, 18.782], [5.586, 6.533, 16.747], [7.191, 9.965, 18.764], [7.892, 4.31, 11.745], [5.181, 3.72, 18.081], [9.286, 3.201, 17.182], [4.35, 8.306, 19.134], [6.386, 9.878, 20.538], [1.21, 4.725, 22.931], [8.462, 10.386, 17.527], [8.381, 8.632, 10.62], [1.727, 3.912, 18.127], [4.573, 6.562, 20.757], [9.321, 5.548, 15.014], [0.563, 6.57, 16.792], [6.561, 3.38, 20.674], [7.463, 1.278, 14.365], [7.466, 2.91, 14.74], [1.103, 6.346, 22.998], [8.958, 10.035, 21.004], [0.392, 0.276, 16.642], [2.163, 6.901, 19.348], [6.078, 0.469, 15.041], [7.469, 6.691, 20.629], [5.341, 9.795, 16.203], [3.792, 6.756, 18.969], [8.786, 4.901, 19.357], [3.784, 9.779, 16.023], [2.598, 3.212, 19.226], [9.473, 8.597, 15.76], [5.983, 5.991, 18.312], [7.275, 1.289, 19.362], [5.721, 10.272, 17.864], [8.876, 0.524, 15.009], [0.895, 0.507, 18.328], [5.989, 8.174, 16.098], [8.041, 9.996, 11.687], [3.73, 1.434, 23.172], [9.661, 6.825, 16.132]]}, "structure_after_r2SCAN": {"cell_angstrom": [10.5, 10.5, 32.0], "elements": "O O O O O O Si O Si Si Si O O O O O Si Si Si O O O O O O Si Si Si O O O Si O O O O Si O O O O Si O O O O Si Si O O Si Si O O Si O O O O O Si Si Si Si O O O Si O O O Si O O Hf O O Hf O Hf O O O Hf O Hf O O O O Hf O Hf Hf Hf Hf O O O O O O Hf O O O Hf O Hf O O O O Hf O O Hf Hf O O O Hf O O Hf O Hf O O O Hf Hf O O O Hf Hf O O O O Hf O O V O O O V V O V O O O O O O O O O O O V O V O O O O O V V O O V O O O O O V O V O V", "tags": "101110011011010001010010011000100001011110010000100011110011111001010101211122122221221112212111211211222111121122221212211221122111221221112221111111111111111111111111111111111111111111", "positions_angstrom": [[7.876, 2.672, 9.851], [5.072, 6.774, 6.597], [5.92, 4.431, 9.682], [10.171, 1.436, 19.179], [0.801, 8.244, 12.098], [7.881, 7.636, 6.26], [1.552, 8.604, 6.602], [5.722, 8.293, 10.753], [4.353, 4.894, 9.742], [4.148, 9.952, 6.435], [9.492, 10.264, 16.26], [4.174, 6.147, 10.747], [2.979, 3.093, 6.504], [3.554, 1.963, 12.65], [3.766, 5.393, 8.327], [9.77, 1.144, 8.692], [4.413, 2.364, 6.736], [5.383, 8.609, 12.315], [8.202, 1.289, 9.096], [3.571, 3.669, 10.523], [1.189, 4.68, 8.086], [5.832, 3.13, 6.428], [1.823, 0.122, 12.259], [2.469, 7.542, 7.467], [9.342, 5.638, 5.539], [0.89, 6.704, 11.661], [3.376, 0.488, 12.002], [9.357, 4.074, 5.986], [6.7, 7.83, 8.452], [0.802, 9.751, 7.466], [1.101, 6.547, 10.046], [0.252, 5.694, 8.947], [4.373, 0.968, 5.888], [9.897, 6.681, 7.947], [2.63, 5.498, 6.004], [7.674, 6.353, 10.404], [3.447, 0.871, 8.889], [3.964, 6.572, 17.064], [0.641, 9.852, 10.035], [5.774, 2.784, 11.661], [9.943, 6.052, 12.038], [7.42, 2.819, 6.708], [1.883, 1.278, 8.706], [4.232, 4.597, 12.886], [0.444, 3.66, 5.898], [4.423, 2.023, 8.324], [1.805, 4.212, 6.629], [0.62, 0.262, 8.705], [4.16, 4.694, 19.051], [3.784, 10.035, 8.028], [9.432, 7.019, 6.406], [6.34, 7.835, 6.874], [4.372, 9.85, 12.577], [9.705, 4.821, 9.813], [7.079, 7.779, 10.014], [2.186, 6.161, 12.467], [8.34, 2.939, 5.3], [7.462, 1.465, 7.641], [4.67, 7.296, 12.982], [3.732, 0.567, 10.431], [4.249, 3.246, 11.972], [8.829, 5.412, 11.043], [3.803, 6.068, 12.326], [3.541, 6.37, 7.052], [8.438, 3.956, 7.384], [7.518, 0.273, 10.145], [2.795, 9.296, 5.73], [6.846, 3.536, 10.716], [5.598, 9.187, 6.31], [9.669, 10.273, 12.178], [0.24, 7.899, 5.863], [0.633, 9.75, 11.634], [7.618, 3.181, 24.585], [1.662, 3.678, 20.474], [2.466, 3.156, 22.428], [1.194, 1.566, 22.227], [7.618, 10.182, 24.586], [3.78, 1.427, 25.082], [6.32, 5.61, 15.673], [1.114, 6.676, 26.177], [7.662, 1.429, 26.542], [10.146, 6.678, 24.783], [10.145, 3.178, 24.785], [7.641, 3.263, 22.362], [2.409, 4.927, 26.553], [1.115, 3.176, 26.178], [0.838, 9.635, 21.56], [6.888, 9.094, 12.808], [8.897, 1.234, 22.929], [7.662, 4.929, 26.54], [6.369, 3.176, 26.172], [2.267, 1.387, 18.844], [9.032, 4.927, 25.07], [10.033, 1.039, 21.29], [5.417, 1.446, 20.505], [7.478, 10.023, 22.385], [-0.032, 1.427, 26.598], [4.422, 3.646, 16.398], [3.848, 10.449, 20.955], [5.222, 1.426, 26.603], [9.047, 2.819, 20.946], [3.626, 8.698, 22.876], [1.115, 10.176, 26.178], [-0.032, 4.928, 26.599], [2.368, 6.68, 24.596], [6.452, 1.401, 22.264], [0.764, 7.944, 20.436], [8.842, 4.882, 22.99], [8.162, 4.481, 16.057], [10.144, 10.176, 24.787], [3.954, 2.901, 20.994], [6.466, 5.108, 22.472], [4.893, 10.177, 24.79], [6.368, 6.676, 26.171], [2.409, 1.43, 26.554], [5.221, 8.426, 26.603], [4.948, 4.745, 21.256], [9.032, 1.427, 25.07], [6.852, 3.703, 17.628], [2.367, 3.181, 24.595], [7.619, 6.681, 24.585], [7.919, 6.677, 22.512], [6.313, 8.306, 22.504], [2.41, 8.429, 26.552], [3.781, 8.426, 25.08], [8.764, 8.524, 23.026], [4.803, 8.575, 21.22], [5.222, 4.926, 26.603], [7.661, 8.428, 26.54], [7.738, 8.487, 18.668], [2.522, 10.395, 22.472], [8.436, 2.936, 18.932], [-0.033, 8.426, 26.6], [4.893, 3.177, 24.79], [2.087, 7.004, 21.807], [6.369, 10.176, 26.172], [9.032, 8.427, 25.07], [10.17, 6.878, 21.95], [0.923, 9.498, 18.972], [9.798, 7.216, 19.325], [4.893, 6.676, 24.788], [3.78, 4.926, 25.082], [2.367, 10.183, 24.596], [3.74, 4.734, 22.863], [8.254, 6.556, 19.103], [7.523, 1.06, 12.653], [8.605, 6.278, 17.164], [4.596, 2.2, 18.61], [5.65, 6.769, 16.663], [7.482, 10.06, 18.955], [7.872, 4.311, 11.726], [5.103, 3.637, 17.82], [9.271, 3.329, 17.153], [4.178, 8.413, 19.066], [6.242, 9.918, 20.513], [1.059, 4.764, 22.928], [8.553, 10.59, 17.545], [8.329, 8.638, 10.653], [1.92, 3.846, 17.913], [4.533, 6.617, 20.617], [9.382, 5.676, 14.9], [0.764, 6.764, 16.515], [6.427, 3.407, 20.644], [7.509, 1.413, 14.356], [7.594, 3.055, 14.637], [1.043, 6.391, 22.953], [8.663, 10.135, 20.669], [0.467, 0.375, 16.63], [2.109, 6.869, 19.231], [6.166, 0.725, 15.161], [7.447, 6.921, 20.57], [5.4, 10.024, 16.349], [3.74, 6.833, 18.877], [8.479, 4.924, 19.372], [3.825, 10.126, 16.277], [2.653, 3.238, 19.166], [9.465, 8.736, 15.764], [6.277, 6.534, 18.188], [7.16, 1.434, 19.297], [5.918, 10.24, 17.965], [8.923, 0.672, 14.998], [0.898, 0.545, 18.345], [5.9, 8.383, 15.93], [8.006, 10.039, 11.723], [3.566, 1.519, 23.068], [9.788, 6.95, 16.005]]}, "notes_on_the_results": {"note": "This is one small cell. Its step scatters from cell to cell by 0.6 to 1.2 V, depending on the layer, so only the mean of many is a prediction. A state's shares are as the DFT code divides it among the atoms, and another division would give other shares. In 27 of the 111 cells in the mean, cutting 3 bonds or fewer would part the two films. The other 84 have a mean shift of −0.61 ± 0.08 V."}, "run_times": ["melt and quench of 2 cells with the learned potential PET-MAD, 64 runs (186 atoms): 2,496 to 8,073 s each on 4 vCPUs (AMD EPYC, Intel Xeon).", "r²SCAN relaxation, 127 runs (186 atoms): 136 to 1,476 s each on 16 vCPUs (AMD EPYC, Intel Xeon).", "HSE06 single point, 4 runs (186 atoms): 783 to 1,793 s each on 16 vCPUs (AMD EPYC, Intel Xeon)."]}